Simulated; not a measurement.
{"formula": "SrIrO3", "space_group": "Pnma", "property": "surface energy and work function", "of": {"face": "(1 0 0)", "termination": "2 O, with Sr at 0.95 Å beneath it as cut"}, "method": {"name": "r²SCAN on a slab", "program": "dft"}, "notes": ["The cut breaks 18.2 Sr–O (2.56 to 3.11 Å) and 9.1 Ir–O (2.03 Å) bonds per nm², for the two new faces together.", "The slab is bare and stoichiometric. A learned potential (PET-OMat) chose its cut and starting positions, from which r²SCAN relaxed it.", "The values leave out spin–orbit coupling.", "The remaining notes are on the crystal's structure and ground state.", "A real form can lie above another if it is made at high pressure or temperature. DFT can also misrank two forms, as r²SCAN puts rutile above anatase, and hcp Co above bcc.", "Without a U, r²SCAN can turn an insulating oxide or halide with moments into a metal.", "r²SCAN can give a metal moments that are too large, or that the real one lacks, and can choose the wrong order."], "caution": "Some of these results are doubtful; see the notes after them.", "structure": {"cell": {"a": 5.593, "b": 7.883, "c": 5.581}, "sites": [["Sr", "4c", 0.0381, 0.25, 0.4932], ["Ir", "4a", 0, 0, 0], ["O", "4c", 0.4876, 0.25, 0.5751], ["O", "8d", 0.208, 0.5386, 0.7078]], "relaxed_in": "r²SCAN", "starting_structure": "a calculated one from the Materials Project", "slab": {"atoms": 40, "thickness_A": 11.2, "surface_cell": {"a": 5.58, "b": 7.88, "gamma": 90.0}}}, "values": {"surface_energy_J_per_m2": null, "work_function_eV": null}, "ground_state": {"method": "r²SCAN", "program": "dft", "energy_above_hull_meV_per_atom": 50, "magnetic_order": "ferromagnetic"}, "notes_on_the_results": {"notes": ["The slab, or the cell that it's set against, may not have kept the crystal's state of spins and orbitals. So its figures are unreliable, and none is given as a value.", "The remaining notes are on the crystal's structure and ground state.", "The crystal lies 50 meV per atom above another structure of this formula, one built by analogy with a form of CaIrO₃, in space group Cmcm.", "The moments vanish in a run with spin–orbit coupling, so the magnetic order that is given may exist only without it."], "on_the_method": {"known_error": "None applies, since it gives no value."}}, "run_times": {"this_property": ["The learned potential PET-OMat, first guess at the structure, which DFT may not use (20 atoms): 10 s on 4 vCPUs (AMD EPYC).", "The learned potential PET-OMat, screening and relaxations of candidate slabs, 4 runs (at most 96 atoms): from 1.7 min (1 face) to 4.9 min (12 faces) on 16 vCPUs (Intel Xeon), summing to 10 min.", "r²SCAN relaxation in a fixed cell, 6 runs (40 atoms, spin-polarised, cell with vacuum): from 14 min (35 k-points, 7 steps) to 30 min (35 k-points, 15 steps) on 16 vCPUs (AMD EPYC), summing to 2.0 h.", "r²SCAN single point, 9 runs (spin-polarised): from 76 s (20 atoms, 840 k-points) to 6.6 min (40 atoms, 70 k-points, cell with vacuum) on 16 vCPUs (AMD EPYC), summing to 34 min.", "Together these used 44 vCPU-hours.", "These runs were for 6 cuts of its faces together."]}}